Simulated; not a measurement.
{"formula": "SrMgZn10", "space_group": "Pmmm", "property": "Bader charges", "method": {"name": "r²SCAN, with Bader's analysis of the density", "program": "our DFT code", "known_error": "In our tests on over 100 crystals, our DFT code's and VASP's mean charges of an element differed by 0.01 e in the median, and by about 0.3 e at most, in perchlorates, where our DFT code's match a calculation with all the electrons."}, "notes": ["Sites are numbered by element in the order of the structure's list, and are given only where an element's atoms differ by 0.05 e or more.", "A Bader charge is not an oxidation state: in a salt it's usually smaller, and in an alloy it also counts how the atoms share the space.", "Our own script averages the atoms' charges, and gives any maximum of the density on a bond between two like atoms of a non-metal or metalloid to those atoms.", "Electrons between the atoms, as in an electride, count as an atom's unless the density has a maximum there."], "structure": {"cell": {"a": 4.236, "b": 5.217, "c": 9.279}, "sites": [["Sr", "1a", 0, 0, 0], ["Mg", "1g", 0, 0.5, 0.5], ["Zn", "1d", 0.5, 0, 0.5], ["Zn", "1f", 0.5, 0.5, 0], ["Zn", "2q", 0, 0, 0.3485], ["Zn", "2r", 0, 0.5, 0.1932], ["Zn", "4v", 0.5, 0.2479, 0.25]], "relaxed_in": "r²SCAN", "starting_structure": "a calculated one from the Alexandria database"}, "values": {"mean_charges_e": {"Sr": 1.3, "Mg": 1.55, "Zn": -0.29}, "charges_of_unlike_sites_e": {"Zn1": -0.21, "Zn2": -0.29, "Zn3": -0.33, "Zn4": -0.35, "Zn5": -0.25}, "mean_basin_volumes_Å3": {"Sr": 18.3, "Mg": 7.9, "Zn": 17.9}}, "ground_state": {"method": "r²SCAN", "program": "our DFT code", "energy_above_hull_meV_per_atom": 87, "magnetic_order": "none"}, "run_times": {"this_property": ["Our DFT code, r²SCAN single point with Bader charges (12 atoms, 432 k-points): 30 s on 4 vCPUs (AMD EPYC)."]}}